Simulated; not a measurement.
{"formula": "Ca2CoSbO6", "space_group": "P2_1/c", "property": "phonon spectrum", "method": {"name": "harmonic phonons by finite displacements in r²SCAN+U", "program": "The DFT code for the forces and phonopy 4.13 for the interpolation, with our own scripts for the force constants and sums", "known_error": "In our tests of r²SCAN on magnetic insulators, mostly with a U, the highest optical frequency at Γ, without any longitudinal shift, was typically 1% from the measured one and at worst 35% (17 crystals), and the entropy, which lacks the spins' part, up to 22% too low (4)."}, "notes": ["The force constants are from frozen waves at 8 distinct wavevectors, on a superlattice that is at least 10 Å across.", "Its magnetic state has less symmetry than its space group, as has any distortion that comes with it, which can split modes, and where it makes two kinds of one named point, the softer is listed.", "The LO–TO splitting is from Born charges and ε∞ found by perturbation theory with PBEsol+U, on the crystal as relaxed in PBEsol+U, with a U of 3.32 eV on Co, so the longitudinal modes and the highest frequency are less sure than the rest.", "The sums over the modes are given whether or not the crystal survives to each temperature, and leave out anharmonicity, thermal expansion and the spins' part.", "An instability between the calculated wavevectors could be missed, as could a weak one to a uniform strain.", "The Debye temperature is that of a Debye spectrum with the same mean frequency, and can lie far from the usual one, which rests on the sound waves.", "The dispersion's lines are in the reciprocal axes of the conventional cell, and run from Γ up to the wave that doubles the primitive cell. A point with * is interpolated, which is least sure for the lowest branches, and can make a real mode imaginary. At ζ = 0 the longitudinal modes have their shift for that direction. The moments make some equivalent directions unlike. Each line is only one of those, and its indices don't say which.", "Wavevectors q are in the reciprocal axes of the conventional cell.", "The values leave out spin–orbit coupling.", "The remaining notes are on the crystal's structure and ground state.", "In our tests on oxides, the gap in r²SCAN with a U missed measured ones by 0.5 eV on average, and was about as often too wide as too narrow.", "r²SCAN+U can choose the wrong magnetic order, or give one to a crystal that really has none."], "values": {"has_imaginary_modes": false, "highest_frequency_cm-1": 727, "optical_frequencies_at_gamma_cm-1": [113, 129, 151, 162, 167, 175, 177, 179, 181, 184, 195, 202, 210, 211, 216, 220, 227, 238, 248, 248, 255, 257, 269, 277, 282, 283, 304, 308, 309, 313, 324, 337, 356, 365, 367, 373, 377, 387, 411, 429, 434, 441, 447, 449, 468, 486, 488, 540, 564, 568, 610, 621, 632, 637, 683, 704, 720], "frequencies_at_zone_boundary_cm-1": {"q = (0, 0, 1/2)": [79, 79, 87, 88, 138, 139, 149, 149, 173, 174, 188, 189, 197, 197, 202, 202, 215, 215, 227, 227, 241, 242, 245, 247, 269, 269, 281, 282, 293, 294, 318, 318, 330, 330, 341, 341, 368, 368, 376, 377, 415, 420, 438, 443, 448, 450, 469, 480, 481, 482, 565, 566, 569, 570, 632, 633, 701, 701, 718, 719], "q = (0, 1/2, 0)": [94, 98, 120, 120, 134, 134, 144, 144, 164, 164, 174, 174, 191, 191, 198, 198, 218, 219, 237, 238, 241, 243, 255, 256, 265, 265, 289, 289, 296, 296, 320, 320, 338, 338, 344, 345, 365, 366, 397, 399, 414, 415, 426, 426, 460, 460, 479, 480, 516, 525, 550, 551, 579, 584, 616, 616, 706, 706, 716, 717], "q = (0, 1/2, 1/2)": [96, 100, 113, 114, 115, 115, 145, 146, 154, 154, 173, 174, 210, 211, 218, 218, 231, 232, 236, 236, 237, 238, 256, 257, 278, 278, 281, 282, 289, 290, 314, 316, 320, 322, 350, 352, 373, 375, 391, 393, 403, 405, 431, 431, 471, 471, 474, 474, 527, 536, 537, 541, 563, 564, 613, 615, 710, 710, 725, 726], "q = (1/2, 0, 1/2)": [98, 101, 106, 107, 132, 132, 147, 147, 157, 157, 169, 170, 201, 201, 211, 211, 226, 226, 232, 232, 239, 242, 255, 256, 262, 262, 272, 273, 304, 305, 308, 310, 334, 335, 340, 341, 373, 374, 382, 384, 400, 401, 424, 424, 474, 475, 505, 505, 519, 521, 525, 533, 573, 577, 617, 617, 710, 710, 717, 718], "q = (1/2, 0, 0)": [100, 110, 111, 113, 123, 127, 140, 149, 153, 159, 161, 174, 205, 211, 215, 220, 224, 225, 233, 238, 246, 246, 248, 253, 257, 260, 266, 275, 283, 302, 310, 321, 332, 340, 346, 347, 369, 370, 378, 379, 393, 397, 426, 428, 472, 489, 494, 499, 516, 522, 529, 546, 557, 565, 607, 616, 713, 714, 723, 727], "q = (1/2, 1/2, 1/2)": [101, 101, 112, 112, 144, 145, 148, 149, 163, 163, 169, 169, 172, 172, 195, 195, 199, 199, 227, 228, 244, 246, 252, 253, 257, 258, 277, 277, 314, 315, 317, 319, 342, 342, 368, 369, 380, 381, 399, 400, 402, 402, 429, 429, 465, 468, 491, 491, 515, 520, 557, 557, 612, 613, 628, 629, 675, 676, 704, 706], "q = (1/2, 1/2, 0)": [120, 120, 125, 125, 134, 135, 139, 139, 151, 151, 155, 155, 177, 177, 188, 188, 224, 224, 228, 229, 241, 241, 248, 248, 273, 274, 286, 287, 311, 312, 326, 327, 340, 344, 359, 359, 366, 366, 391, 392, 407, 407, 425, 425, 477, 477, 486, 487, 524, 529, 558, 559, 582, 583, 625, 626, 692, 692, 708, 710]}, "dispersion_cm-1": {"(ζ, 0, 0)": {"ζ = 0": [0, 0, 0, 113, 134, 151, 162, 167, 175, 177, 179, 181, 185, 195, 202, 210, 211, 218, 220, 227, 244, 248, 248, 257, 269, 277, 281, 283, 301, 304, 308, 309, 315, 324, 337, 356, 365, 371, 377, 380, 411, 426, 434, 441, 447, 449, 468, 486, 488, 495, 540, 564, 576, 610, 623, 632, 683, 702, 704, 720], "ζ = 1/4*": [66, 72, 114, 121, 124, 136, 148, 150, 160, 169, 173, 175, 185, 199, 206, 208, 216, 219, 228, 232, 238, 245, 259, 266, 269, 270, 281, 283, 287, 303, 307, 313, 324, 330, 333, 358, 369, 371, 380, 384, 387, 414, 432, 433, 460, 464, 485, 492, 501, 501, 548, 550, 566, 592, 615, 622, 701, 709, 713, 722], "ζ = 1/2": [100, 110, 111, 113, 123, 127, 140, 149, 153, 159, 161, 174, 205, 211, 215, 220, 224, 225, 233, 238, 246, 246, 248, 253, 257, 260, 266, 275, 283, 302, 310, 321, 332, 340, 346, 347, 369, 370, 378, 379, 393, 397, 426, 428, 472, 489, 494, 499, 516, 522, 529, 546, 557, 565, 607, 616, 713, 714, 723, 727]}, "(0, ζ, 0)": {"ζ = 0": [0, 0, 0, 114, 129, 157, 162, 167, 177, 179, 179, 181, 184, 195, 202, 211, 211, 216, 221, 227, 238, 248, 248, 255, 257, 269, 279, 282, 293, 304, 309, 313, 324, 334, 356, 365, 367, 373, 377, 387, 411, 415, 429, 441, 447, 449, 449, 468, 486, 498, 540, 568, 602, 610, 621, 637, 683, 694, 704, 720], "ζ = 1/4*": [52, 65, 102, 119, 135, 143, 146, 160, 165, 177, 179, 182, 183, 194, 196, 200, 211, 219, 226, 228, 240, 246, 254, 256, 261, 265, 286, 291, 297, 297, 320, 323, 326, 330, 351, 354, 364, 370, 383, 402, 404, 419, 424, 439, 450, 454, 463, 485, 493, 504, 547, 556, 590, 612, 616, 621, 695, 700, 709, 721], "ζ = 1/2": [94, 98, 120, 120, 134, 134, 144, 144, 164, 164, 174, 174, 191, 191, 198, 198, 218, 219, 237, 238, 241, 243, 255, 256, 265, 265, 289, 289, 296, 296, 320, 320, 338, 338, 344, 345, 365, 366, 397, 399, 414, 415, 426, 426, 460, 460, 479, 480, 516, 525, 550, 551, 579, 584, 616, 616, 706, 706, 716, 717]}, "(0, 0, ζ)": {"ζ = 0": [0, 0, 0, 113, 131, 151, 163, 167, 175, 177, 179, 181, 195, 202, 205, 210, 211, 216, 220, 227, 239, 248, 248, 257, 269, 277, 280, 283, 297, 304, 308, 309, 314, 324, 337, 356, 365, 367, 377, 387, 411, 429, 434, 441, 447, 449, 463, 468, 486, 488, 540, 564, 568, 610, 631, 636, 683, 701, 704, 720], "ζ = 1/4*": [41, 46, 74, 106, 118, 147, 159, 165, 172, 180, 184, 189, 193, 199, 202, 210, 210, 214, 217, 232, 234, 241, 253, 257, 263, 277, 278, 290, 294, 296, 310, 312, 325, 327, 336, 352, 366, 367, 376, 383, 413, 426, 433, 445, 447, 449, 468, 470, 483, 488, 547, 565, 568, 595, 631, 635, 692, 702, 710, 721], "ζ = 1/2": [79, 79, 87, 88, 138, 139, 149, 149, 173, 174, 188, 189, 197, 197, 202, 202, 215, 215, 227, 227, 241, 242, 245, 247, 269, 269, 281, 282, 293, 294, 318, 318, 330, 330, 341, 341, 368, 368, 376, 377, 415, 420, 438, 443, 448, 450, 469, 480, 481, 482, 565, 566, 569, 570, 632, 633, 701, 701, 718, 719]}}, "density_of_states": {"bin_width_cm-1": 40, "percent_of_modes": [0, 1, 5, 9, 10, 10, 10, 7, 8, 8, 6, 4, 5, 4, 3, 4, 0, 6, 1]}, "mean_frequency_cm-1": 341, "mean_frequency_by_element_cm-1": {"Ca": 217, "Co": 237, "Sb": 241, "O": 416}, "debye_temperature_of_the_mean_frequency_K": 654, "widest_gap_cm-1": 38, "branch_groups": [{"branches": 56, "range_cm-1": [0, 637], "kinetic_energy_percent": {"O": 58, "Ca": 21, "Co": 11, "Sb": 10}}, {"branches": 4, "range_cm-1": [675, 727], "kinetic_energy_percent": {"O": 95}}], "zero_point_energy_meV_per_atom": 63.4, "vibrational_free_energy_meV_per_atom": {"50 K": 63, "100 K": 62, "200 K": 54, "298 K": 38, "600 K": -47, "1000 K": -217}, "vibrational_entropy_J_per_K_mol_atoms": {"50 K": 0.7, "100 K": 3.9, "200 K": 12.0, "298 K": 19.0, "600 K": 34.2, "1000 K": 46.5}, "isochoric_heat_capacity_J_per_K_mol_atoms": {"50 K": 2.1, "100 K": 7.6, "200 K": 15.7, "298 K": 19.6, "600 K": 23.3, "1000 K": 24.3}, "isochoric_specific_heat_at_298_K_J_per_g_K": 0.549, "mean_on_site_force_constant_N_per_m": {"Ca": 129, "Co": 225, "Sb": 570, "O": 189}, "rms_displacement_along_one_axis_at_298_K_Å": {"Ca": 0.081, "Co": 0.063, "Sb": 0.054, "O": 0.08}, "rms_displacement_along_one_axis_at_0_K_Å": {"Ca": 0.048, "Co": 0.038, "Sb": 0.028, "O": 0.056}, "rms_displacement_by_axis_at_298_K_Å": {"Ca": {"a": 0.08, "b": 0.079, "c": 0.082}, "Co": {"a": 0.065, "b": 0.062, "c": 0.064}, "Sb": {"a": 0.054, "b": 0.054, "c": 0.054}, "O": {"a": 0.079, "b": 0.08, "c": 0.081}}}, "structure": {"cell": {"a": 5.37, "b": 5.547, "c": 9.397, "beta": 124.2}, "sites": [["Ca", "4e", 0.235, 0.0523, 0.749], ["Co", "2a", 0, 0, 0], ["Sb", "2d", 0.5, 0, 0.5], ["O", "4e", 0.1583, 0.2009, 0.4518], ["O", "4e", 0.2465, 0.7035, 0.4534], ["O", "4e", 0.3462, 0.0274, 0.2544]], "relaxed_in": "r²SCAN+U (U = 2.3 eV on Co)", "starting_structure": "a calculated one from the Alexandria database"}, "ground_state": {"method": "r²SCAN+U", "program": "dft", "energy_above_hull_meV_per_atom": 39, "magnetic_order": "antiferromagnetic", "kind_of_order_is_decided_in_this_method": false}, "notes_on_the_results": {"notes": ["The optical frequencies at Γ are without the shift of the longitudinal modes, which takes none above the highest.", "The zone's boundary is listed only where a wave doubles the cell. The softest mode there has 37% of its kinetic energy on Sb, 26% on O, 23% on Ca and 14% on Co, and moves the atoms mostly along a.", "The forces are those of its calculated antiferromagnetic order at 0 K."]}, "run_times": {"this_property": ["r²SCAN+U single point, 289 runs (spin-polarised): from 49 s (40 atoms, 4×4×4 k-mesh) to 3.4 min (80 atoms, 32 k-points) on 16 vCPUs (AMD EPYC), summing to 9.5 h.", "PBEsol+U single point, 3 runs (40 atoms, spin-polarised): from 17 s (24 k-points) to 66 s (90 k-points) on 16 vCPUs (AMD EPYC), summing to 1.7 min.", "PBEsol+U search for the lowest filling of the orbitals (40 atoms, 8 k-points, spin-polarised, light settings): 3.1 min on 4 vCPUs (AMD EPYC).", "PBEsol+U relaxation (40 atoms, 24 k-points, spin-polarised, 7 steps): 30 s on 16 vCPUs (AMD EPYC).", "PBEsol+U single point with band energies, 2 runs (40 atoms, 90 k-points, spin-polarised): 25 s (bands at 14 k-points) and 98 s (bands at 70 k-points) on 16 vCPUs (AMD EPYC).", "PBEsol+U DFPT permittivity and Born charges with their ground state (40 atoms, 48 k-points, further k-points of its own for the field's response, spin-polarised): 8.2 min on 16 vCPUs (AMD EPYC).", "phonopy, phonon spectrum and thermal properties from given force constants (20 atoms): 10 s on 4 vCPUs (AMD EPYC).", "phonopy, phonon density of states from given force constants (20 atoms): 5 s on 4 vCPUs (AMD EPYC).", "phonopy, phonon dispersion from given force constants (20 atoms): 2 s on 4 vCPUs (AMD EPYC).", "Together these used 156 vCPU-hours."]}}